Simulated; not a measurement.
{"formula": "La2FeCo2", "space_group": "Immm", "property": "altermagnetism and spin splitting", "method": {"name": "r²SCAN", "program": "dft", "known_error": "Its classing of a given order agreed with a second analysis for all 137 antiferromagnets in our tests, so it is as sure as the calculated order and structure."}, "notes": ["These values belong to the calculated collinear order, which may well not be the real one, and another order would have others.", "The remaining notes are on the crystal's structure and ground state.", "r²SCAN puts the magnetic metals Cr, Fe and Co too low in energy beside many of their compounds, so one that has been made can seem unstable, most of all where that element is among its competing phases.", "r²SCAN can give a metal moments that are too large, or that the real one lacks, and can choose the wrong order."], "caution": "The crystal's structure or ground state is in some doubt; see the notes after the results.", "structure": {"cell": {"a": 3.873, "b": 5.769, "c": 9.031}, "sites": [["La", "4i", 0, 0, 0.3033], ["Fe", "2b", 0, 0.5, 0.5], ["Co", "4g", 0, 0.2403, 0]], "relaxed_in": "r²SCAN", "starting_structure": "a calculated one from the Alexandria database"}, "values": {"is_altermagnet": false, "largest_spin_moment_within_a_sphere_μB": 2.83}, "ground_state": {"method": "r²SCAN", "program": "dft", "energy_above_hull_meV_per_atom": 202, "magnetic_order": "antiferromagnetic"}, "notes_on_the_results": {"notes": ["In the calculated order, spins are parallel out to 2.77 Å, and opposed in all of the Co–Co pairs at 3.00 Å and in none at 3.87 Å. The real crystal's pattern can be another.", "It isn't an altermagnet, since a translation takes one spin's atoms to the other's, which makes the two spins' bands the same at every k-point. None of the orders that were searched is one.", "The remaining notes are on the crystal's structure and ground state.", "In its magnetic order, a distortion strains the crystal by up to 1.7% and shifts atoms by up to 0.01 Å, which is averaged out in the structure that is given."]}}